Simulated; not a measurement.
{"formula": "Tl2CdF8", "space_group": "C2/m", "property": "electric field gradients and quadrupole couplings", "method": {"name": "r²SCAN", "program": "dft", "known_error": "In our tests on 74 crystals, 83 quadrupole couplings of various elements lay typically 10% from the measured ones, and within 25% four times in five, though small ones can be far off."}, "notes": ["The gradients are for atoms at rest. Vzz is the tensor's principal value of largest size. A site's number counts its element's sites in the structure's order.", "Spin–orbit coupling is left out, which can move the gradients at and beside Tl. In our tests it moved some heavy elements' by next to nothing, and Bi's in Bi₂Se₃ by over half.", "We haven't compared a gradient at Tl with measurement, so the known error doesn't cover it.", "The remaining notes are on the crystal's structure and ground state.", "The gap of a halide in r²SCAN is typically 25 to 35% too narrow, by our tests."], "caution": "Some of these results are doubtful; see the notes after them.", "structure": {"cell": {"a": 9.32, "b": 6.939, "c": 5.32, "beta": 104.42}, "sites": [["Tl", "4i", 0.3221, 0, 0.5624], ["Cd", "2a", 0, 0, 0], ["F", "4i", 0.1634, 0, 0.7794], ["F", "4i", 0.4353, 0, 0.2505], ["F", "8j", 0.1478, 0.195, 0.2923]], "relaxed_in": "r²SCAN", "starting_structure": "a calculated one from the Alexandria database"}, "values": {"sites": {"Tl": {"Vzz_1e21_V_per_m2": -17.1, "asymmetry": 0.39}, "Cd": {"Vzz_1e21_V_per_m2": 7.89, "asymmetry": 0.46, "Vzz_axis": "along b"}, "F1": {"Vzz_1e21_V_per_m2": 17.1, "asymmetry": 0.01}, "F2": {"Vzz_1e21_V_per_m2": -9.86, "asymmetry": 0.95}, "F3": {"Vzz_1e21_V_per_m2": -9.29, "asymmetry": 0.53}}}, "ground_state": {"method": "r²SCAN", "program": "dft", "energy_above_hull_meV_per_atom": 33, "magnetic_order": "none"}, "notes_on_the_results": {"notes": ["Where the asymmetry is near 1, Vzz's sign and axis say little."]}, "run_times": {"this_property": ["r²SCAN single point with electric field gradients (11 atoms, 245 k-points): 19 s on 4 vCPUs (Intel Xeon)."]}}